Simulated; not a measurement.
{"formula": "TlAg4F7", "space_group": "P-1", "property": "electric field gradients and quadrupole couplings", "method": {"name": "r²SCAN", "program": "dft", "known_error": "In our tests on 74 crystals, 83 quadrupole couplings of various elements lay typically 10% from the measured ones, and within 25% four times in five, though small ones can be far off."}, "notes": ["The gradients are for atoms at rest. Vzz is the tensor's principal value of largest size. A site's number counts its element's sites in the structure's order.", "Spin–orbit coupling is left out, which can move the gradients at and beside Tl. In our tests it moved some heavy elements' by next to nothing, and Bi's in Bi₂Se₃ by over half.", "We haven't compared a gradient at Tl with measurement, so the known error doesn't cover it.", "The remaining notes are on the crystal's structure and ground state.", "r²SCAN puts Cu's and Ag's filled d levels too high, so such a compound's gap is typically 1 to 2 eV too narrow, and can close."], "caution": "Some of these results are doubtful; see the notes after them.", "values": {"sites": {"Tl": {"Vzz_1e21_V_per_m2": 11.9, "asymmetry": 0.36}, "Ag1": {"Vzz_1e21_V_per_m2": -9.49, "asymmetry": 0.64, "Vzz_axis": "along a (towards a neighbouring F)"}, "Ag2": {"Vzz_1e21_V_per_m2": -8.06, "asymmetry": 0.68, "Vzz_axis": "towards a neighbouring F"}, "F1": {"Vzz_1e21_V_per_m2": 13.8, "asymmetry": 0.17}, "F2": {"Vzz_1e21_V_per_m2": 9.94, "asymmetry": 0.58}, "F3": {"Vzz_1e21_V_per_m2": 8.43, "asymmetry": 0.83}, "F4": {"Vzz_1e21_V_per_m2": 6.72, "asymmetry": 0.48}}}, "structure": {"cell": {"a": 4.405, "b": 5.614, "c": 8.658, "alpha": 61.52, "beta": 89.33, "gamma": 80.35}, "sites": [["Tl", "1a", 0, 0, 0], ["Ag", "2i", 0.1283, 0.7368, 0.4938], ["Ag", "2i", 0.4578, 0.271, 0.2443], ["F", "1d", 0.5, 0, 0], ["F", "2i", 0.092, 0.6138, 0.2399], ["F", "2i", 0.0469, 0.797, 0.8407], ["F", "2i", 0.3861, 0.2111, 0.5648]], "relaxed_in": "r²SCAN", "starting_structure": "a calculated one from the Alexandria database"}, "ground_state": {"method": "r²SCAN", "program": "dft", "energy_above_hull_meV_per_atom": 58, "magnetic_order": "none"}, "notes_on_the_results": {"notes": ["By Löwdin's projections, Ag1's d orbitals hold 9.90 electrons, and dxy + dx²−y² − (dxz + dyz)/2 − dz² is +0.05, with z along the axis of Vzz; Ag2's d orbitals hold 9.92 electrons, and dxy + dx²−y² − (dxz + dyz)/2 − dz² is +0.03, with z along the axis of Vzz. These counts move charge from anions to cations, so they compare only between sites with like neighbours, and to about 0.03 electron. A positive imbalance makes Vzz more positive, but uneven p orbitals, which aren't counted, often outweigh it.", "Where the asymmetry is near 1, Vzz's sign and axis say little.", "The remaining notes are on the crystal's structure and ground state.", "The crystal's relaxation moved far from the starting structure."]}, "run_times": {"this_property": ["r²SCAN single point with electric field gradients (12 atoms, 240 k-points): 15 s on 16 vCPUs (Intel Xeon).", "r²SCAN single point (12 atoms, 240 k-points): 15 s on 16 vCPUs (Intel Xeon).", "Together these used 8.0 vCPU-minutes."]}}